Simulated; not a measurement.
{"formula": "Ti12Ga3Ge", "space_group": "Pmmm", "property": "magnetic ground state among collinear orders", "method": {"name": "r²SCAN", "program": "dft", "known_error": "On metals with no moment on V to Ni or in an f shell in our tests, it told rightly whether a magnet has a net moment or is an antiferromagnet in 4 of 7, gave moments to 7 of 18 that have no magnetic order, and made weak magnets' moments several times too large. Its competing phases and elements may have used any of our builds. Put on one zero, their energies agreed within 0.13 meV per atom in nine of ten, but about one magnetic run in fifty ended in another state."}, "notes": ["The moments are spins alone, and a site's is that within a sphere whose radius is about 0.4 of its atom's shortest bond.", "A label such as Ti1 counts that element's sites, in the structure's order.", "The polarisation is averaged over about 0.1 eV.", "r²SCAN can give a metal moments that are too large, or that the real one lacks, and can choose the wrong order."], "caution": "Some of these results are doubtful; see the notes after them.", "structure": {"cell": {"a": 5.082, "b": 5.056, "c": 10.099}, "sites": [["Ti", "2m", 0, 0.2499, 0], ["Ti", "2n", 0, 0.2498, 0.5], ["Ti", "2s", 0.5, 0, 0.1231], ["Ti", "2s", 0.5, 0, 0.3738], ["Ti", "4x", 0.2514, 0.5, 0.2515], ["Ga", "1f", 0.5, 0.5, 0], ["Ga", "2q", 0, 0, 0.2507], ["Ge", "1h", 0.5, 0.5, 0.5]], "relaxed_in": "r²SCAN", "starting_structure": "a calculated one from the Alexandria database"}, "values": {"magnetic_order": "ferrimagnetic", "kind_of_order_is_decided_in_this_method": false, "net_moment_μB_per_formula_unit": 1.33, "magnetisation_T": 0.06, "site_moments_μB": {"Ti1": 0.07, "Ti2": 0.16, "Ti3": [0.63, -0.37], "Ti4": [0.27, -0.35], "Ti5": [0.65, -0.53], "Ge": [0.05, -0.05]}, "spin_polarisation_at_fermi_level_percent": 14, "list_of_orders": [{"order": "the ground state's order (spins opposed in all of the Ti3–Ti3 pairs at 2.49 Å, half of the Ti5–Ti5 pairs at 2.52 Å, all of the Ti3–Ti4 pairs at 2.55 Å and half of the Ti2–Ti5 pairs at 3.09 Å)", "energy_meV_per_magnetic_atom": -3.4}, {"order": "spins opposed in all of the Ti3–Ti3 pairs at 2.49 Å, half of the Ti5–Ti5 pairs at 2.52 Å, none of the Ti3–Ti4 pairs at 2.55 Å and half of the Ti2–Ti5 pairs at 3.09 Å (0.2 to 0.7 μB on only 3/4 of the Ti)", "energy_meV_per_magnetic_atom": -2.9}, {"order": "spins opposed in none of the Ti3–Ti3 pairs at 2.49 Å, half of the Ti5–Ti5 pairs at 2.52 Å and all of the Ti3–Ti4 pairs at 2.55 Å (0.3 to 0.7 μB on only 2/3 of the Ti)", "energy_meV_per_magnetic_atom": -2.1}, {"order": "spins opposed in none of the Ti3–Ti3 pairs at 2.49 Å and all of the Ti3–Ti4 pairs at 2.55 Å (0.3 to 0.6 μB on only half of the Ti)", "energy_meV_per_magnetic_atom": 0}]}, "ground_state": {"method": "r²SCAN", "program": "dft", "energy_above_hull_meV_per_atom": 22}, "notes_on_the_results": {"notes": ["By their coarse meshes of k-points, the list's energies can be several meV off.", "The magnetic order is undecided, since the lowest states are too close to rank with confidence. One of them has opposed spins and no net moment, and the values are for another. Spins are opposed in all of the Ti3–Ti3 pairs at 2.49 Å and in none of the Ti5–Ti5 pairs at 2.53 Å.", "This is the lowest state found from 43 collinear starts. The list's distances and energies, per magnetic atom, are from rougher runs with fewer k-points, on the structure relaxed from parallel spins. With the two compared states relaxed and with the full k-points, this state lies 5.5 meV per magnetic atom below the state that parallel spins led to. Some spins of a parallel start turned over by themselves, so there is no relaxed parallel state to compare with. One of the rougher runs did end with its spins parallel, at −1.3 on the list's scale. The list leaves out further states, from −1.9 up. The atoms that count as magnetic here are 7/12 of the Ti.", "In its magnetic order, a distortion shifts atoms by up to 0.01 Å, which is averaged out in the structure that is given."]}}